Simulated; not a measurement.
{"formula": "SnGe", "space_group": "F-43m", "property": "surface energy and work function", "of": {"face": "(1 0 0)", "terminations": ["Ge, with Sn at 1.53 Å beneath it as cut", "Sn, with Ge at 1.53 Å beneath it as cut"]}, "method": {"name": "r²SCAN on a slab", "program": "dft", "known_error": "In our r²SCAN tests, work functions were 0.2 eV too low on average and up to 0.7 (37 faces of 16 crystals), and five elements' mean surface energies within 21% of measurement; compounds' are untested."}, "notes": ["The surface stress is rough: in our test on one face of a metal, it went from 0.8 to 1.9 N/m with the mesh and the thickness.", "The cut breaks 10.6 Sn–Ge (2.65 Å) bonds per nm², for the two new faces together.", "The slab's two sides differ, so its energy and stress are their means, and any pair of numbers is in the order of the terminations.", "The slab is bare and stoichiometric. A learned potential (PET-OMat) chose its cut and starting positions, from which r²SCAN relaxed it, with its middle held. A reconstruction may have been missed, and no other thickness was tried.", "The values leave out spin–orbit coupling.", "The remaining notes are on the crystal's structure and ground state.", "r²SCAN puts grey tin, the reference for Sn, about 0.1 eV per atom too far below white tin, the metal (against the real difference in Mehl et al., arXiv:2010.07168). So a metal's formation energy can be about 0.1 eV too high for each Sn atom, as our fit to measured intermetallics also finds, with a wide scatter. That changes its energy above the hull only where elemental Sn is a competing phase."], "caution": "Some of these results are doubtful; see the notes after them.", "structure": {"cell": {"a": 6.129}, "sites": [["Sn", "4a", 0, 0, 0], ["Ge", "4c", 0.25, 0.25, 0.25]], "relaxed_in": "r²SCAN", "starting_structure": "a calculated one from the Alexandria database", "slab": {"atoms": 20, "thickness_A": 15.3, "surface_cell": {"a": 4.33, "b": 8.67, "gamma": 90.0}}}, "values": {"mean_surface_energy_J_per_m2": 0.84, "work_function_eV": [4.58, 4.4], "mean_tensile_surface_stress_averaged_over_directions_N_per_m": 0.5, "outer_atoms_move_out_from_slab_middle_A": [{"Ge": {"least": -0.68, "greatest": 0.16}}, {"Sn": {"least": -0.57, "greatest": 0.27}}]}, "ground_state": {"method": "r²SCAN", "program": "dft", "energy_above_hull_meV_per_atom": 30, "magnetic_order": "none"}, "notes_on_the_results": {"notes": ["Relaxing forms new Ge–Ge bonds of 2.45 Å, and doubles the face's cell.", "It moves Ge atoms by up to 1.5 Å, so the values are of a face that has rearranged, and may no longer end as it was cut.", "The slab has a gap of 0.17 eV, at whose middle the Fermi level is taken.", "The remaining notes are on the crystal's structure and ground state.", "Only estimates put some other structures of this formula higher, so one may still be lower. They rest partly on a stored DFT result in the DFT code's r²SCAN+rVV10, shifted by a fit to the scale of the DFT code's r²SCAN, and partly on a structure that a learned potential relaxed, and DFT didn't.", "The ground state's bands, in r²SCAN, touch or overlap only slightly, and that functional can close a real gap."]}, "run_times": {"this_property": ["The learned potential PET-OMat, first guess at the structure, which DFT may not use (2 atoms): 10 s on 4 vCPUs (Intel Xeon).", "The learned potential PET-OMat, screening and relaxations of candidate slabs, 3 runs (at most 112 atoms): from 18 s (1 face) to 60 s (7 faces) on 16 vCPUs, summing to 1.8 min.", "r²SCAN relaxation in a fixed cell, 2 runs (cell with vacuum): 24 s (14 atoms, 54 k-points, 4 steps) and 40 s (20 atoms, 45 k-points, 6 steps) on 16 vCPUs (AMD EPYC).", "r²SCAN relaxation in a fixed cell (8 atoms, 81 k-points, cell with vacuum, 4 steps): 20 s on 4 vCPUs (AMD EPYC).", "r²SCAN single point, 2 runs (cell with vacuum): 26 s (14 atoms, 117 k-points) and 46 s (20 atoms, 91 k-points) on 16 vCPUs (AMD EPYC).", "r²SCAN single point, 4 runs: from 19 s (8 atoms, 169 k-points, cell with vacuum) to 83 s (4 atoms, 2,002 k-points) on 4 vCPUs (AMD EPYC), summing to 2.8 min.", "r²SCAN single point with band energies (20 atoms, 91 k-points, bands at 26 k-points, cell with vacuum): 52 s on 16 vCPUs (AMD EPYC).", "Together these used 92 vCPU-minutes.", "These runs were for 3 cuts of its faces together."]}}